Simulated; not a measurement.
{"formula": "SbOF3", "space_group": "Cmcm", "property": "Bader charges", "method": {"name": "r²SCAN+rVV10, with Bader's analysis of the density", "program": "our DFT code", "known_error": "In our tests on over 100 crystals, our DFT code's and VASP's mean charges of an element differed by 0.01 e in the median, and by about 0.3 e at most, in perchlorates, where our DFT code's match a calculation with all the electrons."}, "notes": ["Sites are numbered by element in the order of the structure's list, and are given only where an element's atoms differ by 0.05 e or more.", "A Bader charge is not an oxidation state: in a salt it's usually smaller, and in an alloy it also counts how the atoms share the space.", "Our own script averages the atoms' charges, and gives any maximum of the density on a bond between two like atoms of a non-metal or metalloid to those atoms.", "The values leave out spin–orbit coupling.", "The remaining notes are on the crystal's structure and ground state.", "The gap of a halide in r²SCAN+rVV10 is typically 25 to 35% too narrow, by our tests."], "caution": "The crystal's structure or ground state is in some doubt; see the notes after the results.", "structure": {"cell": {"a": 8.289, "b": 5.493, "c": 5.591}, "sites": [["Sb", "4c", 0, 0.2248, 0.25], ["O", "4a", 0, 0, 0], ["F", "4b", 0, 0.5, 0], ["F", "8g", 0.2208, 0.2857, 0.25]], "relaxed_in": "r²SCAN+rVV10", "starting_structure": "a calculated one from the Alexandria database"}, "values": {"mean_charges_e": {"Sb": 3.37, "O": -1.29, "F": -0.7}, "charges_of_unlike_sites_e": {"F1": -0.74, "F2": -0.67}, "mean_basin_volumes_Å3": {"Sb": 8.4, "O": 14.5, "F": 13.6}}, "ground_state": {"method": "r²SCAN+rVV10", "program": "our DFT code", "energy_above_hull_meV_per_atom": 23, "magnetic_order": "none"}, "notes_on_the_results": {"notes": ["The remaining notes are on the crystal's structure and ground state.", "Another structure of this formula, one built by analogy with a form of IOF₃, in space group P2_12_12_1, whose strongest bonds, judged by their lengths, form a three-dimensional network, lies 17 meV per atom below the crystal."]}, "run_times": {"this_property": ["Our DFT code, r²SCAN+rVV10 single point with Bader charges (10 atoms, 300 k-points): 17 s on 4 vCPUs (Intel Xeon)."]}}